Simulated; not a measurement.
{"formula": "Sc4Rh3Ir", "space_group": "I4/mmm", "property": "optical response and colour of a metal", "method": {"name": "r²SCAN", "program": "dft", "known_error": "In our tests on 21 metals, its reflectance near 633 nm missed the measured one by 4 percentage points in the median, but by 19 to 28 in copper, TiN and AuAl₂, and in an earlier test by 38 in VN."}, "notes": ["The spectrum is that of independent particles, without local fields or spin–orbit coupling. The free electrons' damping isn't calculated, but taken as 0.1 eV. The transitions between bands are smeared by 0.1 eV, and their lifetimes, which would smooth peaks and dips, are left out.", "A reflectance is a flat surface's at normal incidence, and the colour is that of its mirror reflection in daylight. They and ε are means over polarisations. The film is free-standing and has that mean ε, and the sunlight is AM1.5G. The sphere is far smaller than the wavelength, and a value for a range is a mean over photon energy. The dip is the lowest clear local minimum from 390 to 750 nm, and its place is only rough.", "The lowest plasmon is taken as the first energy at which ε₁ rises through zero with an ε₂ under 2, or under 5 if that zero is sharp. The strongest peak of energy loss can lie far higher. Over 8 eV ε₁ often grazes zero, so the plasmon can be many eV wide, and another zero could have counted. Its energy hasn't been tested against measurement."], "structure": {"cell": {"a": 4.541, "c": 12.839}, "sites": [["Sc", "8g", 0, 0.5, 0.1248], ["Rh", "2a", 0, 0, 0], ["Rh", "4e", 0, 0, 0.2497], ["Ir", "2b", 0, 0, 0.5]], "relaxed_in": "r²SCAN", "starting_structure": "a calculated one from the Alexandria database"}, "values": {"unscreened_plasma_energy_of_free_electrons_eV": 3.97, "least_unscreened_plasma_energy_over_polarisations_eV": 3.91, "polarisation_of_plasmon_and_onset": "none, as they are those of the mean ε", "lowest_plasmon_eV": 11.14, "interband_onset_eV": null, "reflectance_percent": {"450 nm": 29, "550 nm": 48, "633 nm": 62, "650 nm": 63}, "permittivity_at_633_nm": {"ε1": -7.5, "ε2": 11}, "dip_in_reflectance": {"wavelength_nm": 430, "reflectance_percent": 28}, "interband_ε2": {"0.5 eV": 113, "0.75 eV": 70, "1 eV": 43, "1.25 eV": 27, "1.5 eV": 19, "2 eV": 9.8, "3 eV": 6.3, "5 eV": 15}, "plasmonic_quality_−ε1/ε2_at_633_nm": 0.71, "colour_CIELAB": {"L*": 75, "a*": 7, "b*": 23, "C*": 24}, "sunlight_absorbed_by_an_opaque_piece_percent": 39, "daylight_through_a_10_nm_film_percent": 46, "width_of_hyperbolic_range_eV": 0.0, "absorption_of_a_small_sphere_in_water_um2_per_um3": {"400 to 700 nm": 23, "700 to 1350 nm": 4.8}, "mean_interband_ε2_from_800_to_2500_nm": 50}, "ground_state": {"method": "r²SCAN", "program": "dft", "energy_above_hull_meV_per_atom": 1, "magnetic_order": "none"}, "notes_on_the_results": {"notes": ["The free electrons' plasma energy is 3.97 eV (4.0 across c and 3.9 along c). The mean ε₁ first rises through zero at 2.44 eV, but with an ε₂ of 6.4 that is too damped to count as a plasmon. The lowest zero that is sharp, or has little loss, is the plasmon at 11.14 eV.", "Up to 8 eV, the mean ε₂ of the transitions between bands has a local peak of 24 at 4.5 eV. It is already over 1 at 0.3 eV, the lowest energy that is looked at, so no onset is given. A clear window, in which it stays under 1 just above the plasmon, is looked for only where the plasmon lies under 5 eV.", "Between 0.5 and 5 eV, a small sphere of it in water absorbs with its most prominent peak at 2.35 eV, where its cross-section for each volume is 34 μm² per μm³ and ε is −1.7 + 6.8i for the polarisation that absorbs most. The sphere's plasmon needs ε₁ near −3.5 and a small ε₂."]}, "run_times": {"this_property": ["r²SCAN single point with independent-particle optics (8 atoms, 512 k-points, 138 bands, k·p interpolation between the k-points): 1.7 min on 4 vCPUs (AMD EPYC)."]}}